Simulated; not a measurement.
{"formula": "Zr3NiRhPdAl3", "space_group": "P-6", "property": "relaxed structure and formation energy", "method": {"name": "r²SCAN", "program": "dft", "known_error": "On alloys and other crystals with few anions or none in our tests, it missed measured formation enthalpies by 0.05 eV per atom and volumes by 1.5% on average. Its competing phases and elements may have used any of our builds. Put on one zero, their energies agreed within 0.13 meV per atom in nine of ten, but about one magnetic run in fifty ended in another state."}, "notes": ["A learned potential took the relaxation's first steps, and DFT finished it. No distortion of lower symmetry was looked for, except any that an order of spins or orbitals brings, so the crystal may be unstable against one.", "The hull is built from a list of measured and predicted phases of these elements, in the same method. Most of those were relaxed by a learned potential and then loosely by DFT, which in a few left the potential's cell as it was.", "In our tests the cohesive energies of 22 transition metals missed by 0.4 eV per atom on average, and a compound carries its elements' errors in proportion.", "The states at the Fermi level are averaged over about 0.1 eV.", "Our list of phases has no other structure of this formula, so none was compared."], "values": {"formation_energy_eV_per_atom": -0.81, "energy_above_hull_meV_per_atom": 0, "cohesive_energy_eV_per_atom": 5.48, "band_gap_eV": 0.0, "states_at_fermi_level_per_eV_per_atom": 0.38, "unenhanced_sommerfeld_coefficient_mJ_per_K2_per_mol_of_atoms": 0.89, "density_g_per_cm3": 6.8, "volume_Å3_per_atom": 16.89, "magnetic_order": "none", "dimensions_of_bonding": 3, "is_polar": false, "nearest_neighbours_Å": {"Ni–Al": 2.46, "Pd–Al": 2.74, "Zr–Rh": 2.74}, "neighbours": {"Zr": "2 Rh at 2.74 Å, 2 Pd at 2.82 Å, 1 Ni at 2.87 Å, 6 Al (2 at 3.02, 2 at 3.05 and 2 at 3.06 Å) and 2 Zr at 3.43 Å", "Ni": "6 Al at 2.46 Å and 3 Zr at 2.87 Å", "Rh": "6 Zr at 2.74 Å and 3 Al at 2.76 Å", "Pd": "3 Al at 2.74 Å and 6 Zr at 2.82 Å", "Al": "2 Ni at 2.46 Å (89° apart), 1 Pd at 2.74 Å, 1 Rh at 2.76 Å, 6 Zr (2 at 3.02, 2 at 3.05 and 2 at 3.06 Å) and 2 Al at 3.04 Å"}, "shortest_distances_of_other_pairs_Å": {"Ni–Ni": 3.43, "Rh–Rh": 3.43, "Pd–Pd": 3.43}, "lowest_mixture_of_other_formulas": [{"formula": "Zr3Rh2PdAl3", "space_group": "P-62m", "share_of_atoms": 0.5, "formation_energy_eV_per_atom": -0.891, "structure_is_from": "OQMD"}, {"formula": "ZrNiAl", "space_group": "P-62m", "share_of_atoms": 0.333, "formation_energy_eV_per_atom": -0.677, "structure_is_from": "the Materials Project"}, {"formula": "ZrPdAl", "space_group": "P-62c", "share_of_atoms": 0.167, "formation_energy_eV_per_atom": -0.801, "structure_is_by_analogy": true}], "energy_above_that_mixture_meV_per_atom": -5}, "structure": {"cell": {"a": 7.152, "c": 3.432}, "sites": [["Zr", "3j", 0.0091, 0.4053, 0], ["Ni", "1a", 0, 0, 0], ["Rh", "1d", "1/3", "2/3", 0.5], ["Pd", "1f", "2/3", "1/3", 0.5], ["Al", "3k", 0.2468, 0.2442, 0.5]], "relaxed_in": "r²SCAN", "before_relaxation": {"source": "a calculated one from the Open Quantum Materials Database", "space_group": "P-6", "cell": {"a": 7.172, "c": 3.477}, "sites": [["Zr", "3j", 0.0098, 0.4042, 0], ["Ni", "1a", 0, 0, 0], ["Rh", "1d", "1/3", "2/3", 0.5], ["Pd", "1f", "2/3", "1/3", 0.5], ["Al", "3k", 0.249, 0.2456, 0.5]]}}, "notes_on_the_results": {"notes": ["The formation energy is relative to ω-Zr (lower in r²SCAN than its usual form), ferromagnetic fcc Ni, fcc Rh, fcc Pd (ferromagnetic in r²SCAN, unlike the real metal; the moments lower that metal by about 10 meV per Pd atom) and fcc Al.", "No lower state came from starting with parallel spins."]}, "run_times": {"relaxation_and_ground_state": ["The learned potential PET-OMat, first guess at the structure, which DFT may not use (9 atoms): 8 s on 4 vCPUs (AMD EPYC).", "r²SCAN single point, 5 runs (9 atoms): from 11 s (250 k-points, light settings) to 19 s (686 k-points) on 4 vCPUs (AMD EPYC), summing to 77 s.", "r²SCAN relaxation, 2 runs (9 atoms, 5 steps): 7 s (297 k-points) and 11 s (686 k-points) on 16 vCPUs (AMD EPYC).", "r²SCAN single point with band energies (9 atoms, 432 k-points, bands at 176 k-points): 13 s on 16 vCPUs (AMD EPYC).", "Together these used 14 vCPU-minutes."]}}